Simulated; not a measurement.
{"material": "amorphous Nb₀.₉La₀.₁O₂.₄ on GaN", "family": "amorphous insulators on GaN and silicon carbide", "design": {"channel": "GaN", "host": "Nb", "guest": "La", "share": 0.1, "nitrogen": 0}, "what": "one cell of amorphous Nb₀.₉La₀.₁O₂.₄", "formula": "La3Nb27O72", "method": "Quenched from the melt with the learned potential PET-MAD, which also gave the vibrations, and relaxed with its cell in r²SCAN (our DFT code). The gap with vibrations is from one snapshot, so its difference from the gap at rest is noisy. A gap is at Γ. It passes over one filled level for every 20 anions, and up to as many empty ones that are spread over fewer than ten atoms. The number of empty levels that are passed over is 0 in r²SCAN, 0 in HSE06, and in dielectric-dependent PBE0 0 at rest and 1 in the snapshot. So those four gaps may not all end on the same level. With no empty level passed over in each, and the same filled ones, the gaps would be 3.52, 4.55, 5.19 and 4.60 eV. Our DFT code is version 0.2.0, and VASP is version 6.6.1, in our patched build r10. PET-MAD gives forces in two ways, as the gradient of its energy and by a quicker direct prediction, which needn't agree with it. This cell was quenched with the gradient, and the glasses in the method's own check against measurements with the direct forces. The optical permittivity is from r²SCAN in VASP.", "check_against_measurements": {"summary": "Barriers for holes were compared with 18 photoemission values from three groups, mostly of simple oxides on GaN. A change of insulator within one group's values was 0.63 eV off, against 1.03 eV for predicting no change, but among the metal oxides alone it was hardly better than predicting no change. Barriers for electrons failed the same check (1.6 eV off, no better than no change), and oxynitrides, the interface's own dipole and the other properties are unchecked.", "properties": {"barrier for holes": {"bar": "missed, with an error in a change of 0.63 eV, where 0.5 was allowed and predicting no change gives 1.03", "least_change_taken_as_resolved": "0.65 eV"}}, "failed": {"barrier for electrons": "an error in a change of 1.63 eV, against a bar of 0.50 and 1.60 for predicting no change"}}, "known_limit": "Against 12 measured cases on GaN and SiC, ten of this method's conduction edges were within about 0.8 eV, as often high as low. MgO's was about 3 eV too low, and that of an oxide of Al and Ti 1.5 eV too high. So a change in the barrier for electrons between insulators was no better than predicting none.", "caveats": ["By our own rule, a cell is partly crystallised if its cations' strongest Bragg peak is over half a perfect crystal's. Glassy ones have 0.15 to 0.4 of it, and some lie between.", "The hybrid's gaps of these glasses can miss those of real films by about 2 eV either way. Silica's is 9.9 eV against a measured 8.9 (Afanas'ev and Stesmans, 2000), and MgO's barriers on GaN are 2.3 eV for holes and 0.1 for electrons, against a measured 1.2 and 2.8 (Supardan and colleagues, 2019)."], "quench_ps": 13.8, "partly_crystallised": false, "density_g_cm3": 4.264, "optical_permittivity_zz": 4.229, "gap_ev": {"r2scan": 3.519, "hse06": 4.551, "dielectric_dependent_pbe0": 5.194, "dielectric_dependent_pbe0_with_vibrations": 4.926}, "cations": {"La": {"anions_around": 8.333, "median_bond_angstrom": 2.543}, "Nb": {"anions_around": 5.444, "median_bond_angstrom": 1.967}}, "largest_force_left_ev_angstrom": 0.353, "structure_from_learned_potential": {"lattice_angstrom": [[11.844, 0.0, 0.0], [0.0, 11.844, 0.0], [0.0, 0.0, 11.844]], "sites_fractional": [["O", 0.6834, 0.6826, 0.8443], ["Nb", 0.9983, 0.9472, 0.262], ["Nb", 0.2828, 0.9192, 0.9451], ["Nb", 0.9987, 0.3536, 0.007], ["O", 0.3677, 0.3757, 0.8163], ["O", 0.5809, 0.7021, 0.0553], ["O", 0.5024, 0.1271, 0.159], ["Nb", 0.5323, 0.1258, 0.4397], ["Nb", 0.3389, 0.0997, 0.1949], ["O", 0.811, 0.2418, 0.367], ["O", 0.2547, 0.9772, 0.2573], ["O", 0.9959, 0.4991, 0.3102], ["Nb", 0.2536, 0.6083, 0.5331], ["Nb", 0.6478, 0.098, 0.1069], ["O", 0.632, 0.7379, 0.3157], ["O", 0.7009, 0.4748, 0.2271], ["O", 0.4996, 0.0494, 0.5747], ["O", 0.5207, 0.8009, 0.7379], ["Nb", 0.0998, 0.131, 0.8483], ["O", 0.0964, 0.4718, 0.0012], ["Nb", 0.1481, 0.636, 0.004], ["La", 0.3625, 0.8828, 0.6344], ["O", 0.7009, 0.1479, 0.5656], ["O", 0.8806, 0.2684, 0.6877], ["O", 0.2587, 0.2226, 0.205], ["O", 0.362, 0.6624, 0.6647], ["O", 0.289, 0.7398, 0.2843], ["O", 0.686, 0.2092, 0.7993], ["O", 0.8899, 0.5882, 0.7871], ["Nb", 0.6895, 0.8922, 0.3078], ["O", 0.517, 0.505, 0.6738], ["O", 0.3054, 0.044, 0.0455], ["Nb", 0.2596, 0.8639, 0.374], ["O", 0.9701, 0.1454, 0.5137], ["O", 0.6361, 0.0368, 0.352], ["O", 0.5936, 0.4538, 0.03], ["O", 0.407, 0.11, 0.357], ["Nb", 0.6118, 0.575, 0.3098], ["O", 0.7858, 0.5922, 0.4009], ["O", 0.1518, 0.6318, 0.159], ["O", 0.1648, 0.2445, 0.4404], ["O", 0.2645, 0.9446, 0.7935], ["Nb", 0.135, 0.1326, 0.5391], ["O", 0.6671, 0.9763, 0.7498], ["O", 0.0264, 0.0933, 0.281], ["O", 0.2067, 0.7859, 0.9873], ["Nb", 0.7477, 0.4055, 0.0886], ["O", 0.4626, 0.1053, 0.7856], ["O", 0.1037, 0.5662, 0.5015], ["La", 0.6148, 0.8688, 0.9245], ["O", 0.2266, 0.5837, 0.8596], ["O", 0.068, 0.2411, 0.0785], ["Nb", 0.3355, 0.5254, 0.7672], ["O", 0.3365, 0.5796, 0.0679], ["O", 0.5037, 0.2762, 0.658], ["O", 0.48, 0.5644, 0.2206], ["O", 0.2754, 0.1905, 0.6303], ["O", 0.2306, 0.7676, 0.5207], ["O", 0.6467, 0.9321, 0.1562], ["Nb", 0.7739, 0.7118, 0.5062], ["O", 0.5407, 0.2838, 0.4389], ["O", 0.1988, 0.9998, 0.4956], ["O", 0.7013, 0.253, 0.108], ["O", 0.468, 0.5971, 0.8687], ["O", 0.2454, 0.1857, 0.8581], ["Nb", 0.6095, 0.1042, 0.6998], ["Nb", 0.2932, 0.5788, 0.2321], ["Nb", 0.838, 0.2396, 0.5114], ["O", 0.0823, 0.8577, 0.3531], ["O", 0.3323, 0.5701, 0.4087], ["O", 0.0067, 0.9008, 0.1097], ["Nb", 0.3663, 0.2264, 0.7489], ["O", 0.8257, 0.0446, 0.075], ["O", 0.2282, 0.4471, 0.2556], ["Nb", 0.5682, 0.6554, 0.7385], ["O", 0.9186, 0.6872, 0.5424], ["Nb", 0.9542, 0.5312, 0.4484], ["O", 0.5643, 0.5138, 0.4412], ["O", 0.7374, 0.8598, 0.4699], ["Nb", 0.9218, 0.9645, 0.9868], ["O", 0.0019, 0.6809, 0.9699], ["O", 0.3972, 0.8863, 0.4381], ["Nb", 0.849, 0.6564, 0.9079], ["O", 0.9062, 0.0845, 0.8638], ["O", 0.8418, 0.9024, 0.2815], ["O", 0.9289, 0.389, 0.5015], ["O", 0.8333, 0.3438, 0.9387], ["O", 0.7171, 0.3746, 0.5734], ["O", 0.8375, 0.8411, 0.9318], ["Nb", 0.8399, 0.2286, 0.8242], ["O", 0.6732, 0.6604, 0.6148], ["O", 0.0194, 0.2728, 0.8611], ["O", 0.4249, 0.8649, 0.9503], ["Nb", 0.4987, 0.5794, 0.0317], ["Nb", 0.5703, 0.3918, 0.5638], ["La", 0.0796, 0.301, 0.2775], ["O", 0.9013, 0.3835, 0.1373], ["O", 0.0864, 0.099, 0.7011], ["O", 0.6178, 0.0659, 0.966], ["O", 0.2601, 0.4768, 0.6382], ["O", 0.0863, 0.9989, 0.9379], ["O", 0.801, 0.5499, 0.0127]]}, "structure_after_r2scan": {"lattice_angstrom": [[11.189, -0.007, -0.135], [-0.007, 11.49, 0.08], [-0.135, 0.08, 12.352]], "sites_fractional": [["O", 0.6785, 0.6853, 0.812], ["Nb", 0.0313, 0.9716, 0.2816], ["Nb", 0.2802, 0.8751, 0.9703], ["Nb", 0.008, 0.2959, 0.0257], ["O", 0.3663, 0.368, 0.8098], ["O", 0.6151, 0.7031, 0.0335], ["O", 0.4872, 0.1418, 0.1587], ["Nb", 0.4916, 0.1178, 0.4099], ["Nb", 0.3176, 0.1083, 0.1806], ["O", 0.8712, 0.2887, 0.4018], ["O", 0.2075, 0.9859, 0.2444], ["O", 0.0078, 0.5129, 0.3563], ["Nb", 0.2636, 0.621, 0.5405], ["Nb", 0.6256, 0.1014, 0.0876], ["O", 0.6637, 0.7529, 0.3267], ["O", 0.7146, 0.4902, 0.2104], ["O", 0.4975, 0.0472, 0.5493], ["O", 0.4987, 0.8189, 0.7431], ["Nb", 0.1213, 0.0612, 0.8223], ["O", 0.1203, 0.4176, 0.0338], ["Nb", 0.1417, 0.589, 0.0279], ["La", 0.3338, 0.9262, 0.648], ["O", 0.7318, 0.1601, 0.5733], ["O", 0.8908, 0.2728, 0.7213], ["O", 0.2306, 0.2249, 0.1371], ["O", 0.3472, 0.671, 0.6828], ["O", 0.2978, 0.7477, 0.2803], ["O", 0.6909, 0.171, 0.7999], ["O", 0.9137, 0.6153, 0.7724], ["Nb", 0.695, 0.9272, 0.3121], ["O", 0.496, 0.5096, 0.6501], ["O", 0.3201, 0.9988, 0.0598], ["Nb", 0.2843, 0.8756, 0.3643], ["O", 0.9882, 0.1668, 0.5626], ["O", 0.6354, 0.0803, 0.3383], ["O", 0.5708, 0.4639, 0.0407], ["O", 0.352, 0.1548, 0.3313], ["Nb", 0.6321, 0.5776, 0.3068], ["O", 0.7852, 0.5968, 0.4163], ["O", 0.1452, 0.6008, 0.1783], ["O", 0.1708, 0.2789, 0.4474], ["O", 0.2513, 0.9276, 0.825], ["Nb", 0.1443, 0.1432, 0.5141], ["O", 0.6814, 0.9583, 0.7192], ["O", 0.0498, 0.1049, 0.3625], ["O", 0.1816, 0.7568, 0.0133], ["Nb", 0.749, 0.4085, 0.0727], ["O", 0.4597, 0.0753, 0.7529], ["O", 0.1028, 0.6421, 0.5251], ["La", 0.6193, 0.8743, 0.9011], ["O", 0.2102, 0.5616, 0.8741], ["O", 0.0041, 0.1947, 0.1369], ["Nb", 0.316, 0.519, 0.7725], ["O", 0.3355, 0.5808, 0.077], ["O", 0.519, 0.2716, 0.6621], ["O", 0.4886, 0.5941, 0.2284], ["O", 0.2788, 0.1959, 0.6209], ["O", 0.3054, 0.7871, 0.5024], ["O", 0.66, 0.9532, 0.1586], ["Nb", 0.7403, 0.7432, 0.4928], ["O", 0.5184, 0.27, 0.4528], ["O", 0.2371, 0.0068, 0.4809], ["O", 0.6912, 0.256, 0.0969], ["O", 0.4661, 0.5859, 0.8544], ["O", 0.2536, 0.1612, 0.8383], ["Nb", 0.6229, 0.0932, 0.6724], ["Nb", 0.3058, 0.5714, 0.2421], ["Nb", 0.8598, 0.275, 0.544], ["O", 0.0869, 0.8546, 0.3637], ["O", 0.3207, 0.5682, 0.4144], ["O", 0.9739, 0.9349, 0.131], ["Nb", 0.3734, 0.2181, 0.7397], ["O", 0.7991, 0.0564, 0.9956], ["O", 0.2647, 0.4249, 0.261], ["Nb", 0.5431, 0.6683, 0.721], ["O", 0.8892, 0.7285, 0.5472], ["Nb", 0.9523, 0.566, 0.4798], ["O", 0.5702, 0.4954, 0.4207], ["O", 0.7046, 0.9013, 0.4708], ["Nb", 0.9253, 0.9519, 0.9871], ["O", 0.985, 0.6254, 0.9895], ["O", 0.4349, 0.9428, 0.3525], ["Nb", 0.8452, 0.6457, 0.8902], ["O", 0.9339, 0.0373, 0.8271], ["O", 0.8552, 0.942, 0.3077], ["O", 0.9444, 0.4343, 0.5616], ["O", 0.8477, 0.3028, 0.9526], ["O", 0.7184, 0.3926, 0.5796], ["O", 0.8427, 0.8193, 0.9356], ["Nb", 0.8524, 0.1902, 0.8366], ["O", 0.6241, 0.6903, 0.5861], ["O", 0.0421, 0.2056, 0.9001], ["O", 0.4199, 0.7957, 0.9588], ["Nb", 0.4952, 0.6011, 0.0129], ["Nb", 0.5622, 0.3944, 0.5568], ["La", 0.0661, 0.3282, 0.2905], ["O", 0.9063, 0.4024, 0.1271], ["O", 0.1288, 0.0342, 0.6775], ["O", 0.5554, 0.057, 0.9656], ["O", 0.2409, 0.4852, 0.6386], ["O", 0.094, 0.966, 0.9542], ["O", 0.7745, 0.5119, 0.953]]}, "run_times": ["r²SCAN and HSE06 on the channel's crystal in our DFT code (4 atoms): 11 s on 16 vCPUs (Intel Xeon).", "melt and quench of the insulator on the channel with PET-MAD, 10 runs (279 atoms): 1,283 to 3,893 s each on 16 vCPUs (AMD EPYC).", "r²SCAN relaxation of the stack in our DFT code, 10 runs (369 atoms): 440 to 789 s each on 16 vCPUs (AMD EPYC, Intel Xeon).", "melt, quench and vibrations of the glass with PET-MAD, on its energy's gradient, 6 runs (102 atoms): 3,290 to 3,600 s each on 4 vCPUs (AMD EPYC).", "r²SCAN relaxation of the glass in our DFT code, 6 runs (102 atoms): 202 to 603 s each on 16 vCPUs (AMD EPYC, Intel Xeon).", "levels of the glass in our DFT code, once with HSE06 and twice with dielectric-dependent PBE0, 6 runs (102 atoms): 276 to 390 s each on 16 vCPUs (AMD EPYC)."]}